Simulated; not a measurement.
{"material": "amorphous SiO₂/largely crystalline HfO₂ with an oxide layer of 75% V and 25% Nb", "family": "dipole layers between amorphous silica and largely crystalline hafnia", "design": {"dopant": "V", "codopant": "Nb", "share": 25}, "added_cations_1e14_per_cm2": {"Nb": 1.81, "V": 5.44}, "method": "Learned potentials made this structure. NEP89 quenched the two films, and PET-MAD relaxed them, and then, with every mass set to 25 u, melted the middle of the stack at 5000 K, held it at 3200 K for 4.5 ps, cooled it to 1400 K in 9 ps and then to 100 K, and relaxed it. r²SCAN at 500 eV (PAW, Γ point, dipole correction) then relaxed it for up to 12 steps, towards 0.12 eV/Å. Atoms tagged 0 stayed where the potentials put them, and those tagged 2 moved as one body. The undoped stacks' and crystalline oxides' values were calculated beforehand in the DFT code, with the same PAW files. A threshold shift is the vacuum step of a blank, which is the same stack with a layer of HfO₂, less this stack's.", "check_against_measurements": "This method missed its check: for six elements, differences between mean shifts were 0.32 V off, where 0.25 was allowed and predicting no change gives 0.44. That supports a large change's direction, and not its size. The other quantities are unchecked. No measured shift was compared for Nb. No measured shift was compared for V.", "limits": "There is no silicon channel, gate metal or fixed charge, and the layer was put at the interface by hand. The potentials have no explicit long-range electrostatics. PET-MAD's energies favour large dipoles more than r²SCAN's do, so it probably exaggerates differences between layers. The slab's free faces can set its gap. The melt's height is fixed by an assumed volume for each oxide, which the added thickness mostly repeats.", "note": "This is one small glass. Its step scatters from glass to glass by 0.6 to 1.2 V, depending on the layer, so only the mean of many is a prediction. A state's shares are as the DFT code divides it among the atoms, and another division would give other shares.", "zero_of_the_shifts": "The blank only adds HfO₂ to HfO₂, which should shift nothing, yet its vacuum step lies 0.26 ± 0.05 V from that of the stack with no layer, for an unknown cause. So the zero of these shifts is unsure by about that much, and those from the blank were mostly more negative than the measured ones.", "threshold_shift_of_all_cells_V": {"mean": -0.271, "standard_error": 0.072, "cells": 125, "mean_from_the_stack_with_no_layer": -0.012}, "r2SCAN": {"vacuum_step_hafnia_less_silica_eV": -1.607, "slab_gap_eV": 2.414, "highest_filled_state_shares": {"Si": 0.0, "O": 0.92, "Hf": 0.05, "V": 0.02, "Nb": 0.01}, "lowest_empty_state_shares": {"Si": 0.0, "O": 0.27, "Hf": 0.03, "V": 0.69, "Nb": 0.02}, "threshold_shift_V": 0.079, "largest_force_left_eV_per_angstrom": 0.116, "dopants": {"Nb": {"effective_coordination_number": 5.25, "oxygen_bond_angstrom": 1.95, "share_of_its_oxygens_on_Si": 0.08, "share_of_its_oxygens_on_Hf": 0.75}, "V": {"effective_coordination_number": 3.76, "oxygen_bond_angstrom": 1.711, "share_of_its_oxygens_on_Si": 0.0, "share_of_its_oxygens_on_Hf": 0.83}}, "Si_O_Si_bridges": 45, "oxygens_on_one_Si": 6, "O_O_bonds": 0}, "structure_from_the_learned_potentials": {"cell_angstrom": [10.5, 10.5, 30.0], "elements": "Si O O O O O O O O O Si O Si O O Si Si Si O O O O Si O O O O O Si O O Si O O O Si Si O O O O O O O O Si O Si O O Si Si Si O Si Si Si Si O O Si O O Si O O O Si O O Si O O O Hf Hf Hf O O Hf Hf O O O O Hf O O O Hf O O Hf O O O Hf O O Hf Hf Hf O Hf O O O O Hf O Hf O O O Hf Hf O O O O Hf O Hf O Hf O O O O Hf O O O O O O O Hf O O O O Hf Hf O O O V O O O O O O O V O V Nb V O O O O O O Nb O O V O V", "tags": "1011111110001011000010010010010011111100010010001011111110001100110001112112111111112222111212121212212112212222211121222121221212221121112112221111111111111111111111111111", "positions_angstrom": [[7.298, 4.26, 11.228], [1.604, 3.578, 8.679], [9.169, 1.405, 9.872], [0.644, 2.843, 10.891], [7.743, 5.669, 11.905], [8.036, 9.713, 9.903], [9.074, 10.368, 12.469], [6.145, 4.521, 10.099], [4.544, 0.818, 10.839], [5.848, 6.997, 9.042], [1.526, 3.075, 7.146], [8.261, 9.441, 5.415], [9.59, 2.527, 10.974], [1.726, 1.472, 7.08], [10.373, 6.406, 11.526], [1.357, 6.642, 10.939], [8.939, 3.014, 6.061], [4.393, 4.19, 7.088], [9.164, 0.213, 7.538], [5.529, 4.785, 6.029], [2.411, 1.357, 12.53], [5.599, 0.946, 6.243], [9.341, 0.075, 5.92], [9.513, 2.271, 12.621], [7.541, 5.536, 7.599], [2.897, 3.779, 6.482], [4.499, 9.482, 16.318], [0.413, 10.182, 5.658], [8.28, 0.438, 8.858], [2.364, 7.469, 11.919], [4.138, 5.215, 8.321], [7.196, 8.347, 6.047], [1.902, 5.171, 10.694], [8.511, 8.114, 11.834], [0.01, 9.443, 10.415], [9.598, 0.945, 13.527], [1.295, 9.126, 9.477], [4.474, 2.75, 12.881], [1.435, 9.415, 7.898], [3.192, 10.084, 6.01], [8.231, 4.339, 5.358], [1.402, 7.658, 18.819], [5.116, 2.912, 7.784], [6.744, 0.899, 8.573], [8.541, 6.714, 9.641], [7.1, 5.345, 6.039], [7.702, 2.66, 7.084], [7.386, 6.855, 8.543], [2.455, 10.098, 10.039], [7.171, 6.848, 5.359], [1.844, 3.657, 10.234], [5.08, 5.663, 9.599], [2.217, 0.858, 14.052], [8.674, 3.769, 10.52], [4.07, 10.089, 9.86], [8.806, 6.666, 11.242], [9.053, 9.453, 11.144], [1.708, 10.411, 6.642], [7.702, 8.119, 7.576], [9.097, 1.572, 5.269], [3.715, 1.936, 11.724], [4.642, 7.816, 13.053], [4.488, 10.1, 8.239], [6.295, 1.896, 7.382], [1.425, 7.507, 9.562], [0.581, 0.467, 14.183], [5.653, 8.899, 6.065], [4.717, 10.113, 6.63], [10.487, 3.394, 6.572], [3.243, 2.982, 10.596], [3.989, 7.578, 11.624], [4.344, 6.149, 10.936], [4.625, 5.965, 24.731], [3.61, 2.308, 20.718], [3.814, 8.325, 14.766], [6.064, 9.468, 23.204], [2.343, 4.074, 20.534], [7.487, 5.953, 16.605], [4.684, 1.757, 17.307], [7.442, 0.709, 20.531], [10.483, 9.326, 18.871], [6.848, 0.106, 16.762], [6.402, 2.544, 21.036], [7.301, 1.924, 18.596], [2.183, 5.967, 24.68], [0.813, 2.468, 23.199], [9.875, 9.467, 24.73], [4.949, 0.718, 22.913], [3.609, 5.708, 20.494], [5.077, 2.482, 19.273], [9.268, 10.366, 17.401], [10.198, 7.718, 22.916], [3.262, 3.257, 16.554], [4.95, 7.716, 22.917], [1.924, 4.616, 16.451], [10.199, 4.218, 22.915], [6.008, 3.031, 14.05], [2.183, 2.468, 24.672], [9.754, 2.476, 17.71], [8.729, 4.216, 24.308], [6.066, 2.467, 23.209], [7.642, 4.45, 20.593], [9.875, 5.967, 24.73], [2.288, 7.462, 20.625], [9.593, 8.652, 15.252], [4.949, 4.216, 22.916], [2.225, 0.715, 22.717], [2.557, 1.89, 15.262], [0.814, 5.968, 23.204], [2.183, 9.471, 24.677], [3.477, 4.215, 24.305], [7.434, 2.47, 24.686], [7.477, 4.213, 22.724], [5.257, 6.964, 15.526], [1.878, 6.456, 17.086], [7.765, 7.702, 20.54], [7.477, 0.722, 22.724], [1.081, 2.436, 21.105], [7.476, 7.717, 22.723], [4.624, 9.466, 24.728], [3.477, 0.715, 24.302], [1.199, 5.881, 21.098], [6.063, 5.966, 23.206], [3.685, 9.752, 21.409], [3.478, 7.716, 24.306], [7.434, 9.47, 24.677], [6.36, 9.363, 21.066], [2.227, 4.219, 22.718], [1.113, 9.328, 20.846], [8.728, 7.716, 24.307], [9.877, 2.466, 24.728], [10.198, 0.716, 22.912], [5.975, 4.366, 19.128], [0.802, 3.955, 19.176], [4.624, 2.464, 24.731], [9.107, 7.676, 18.769], [10.29, 6.142, 16.975], [2.214, 0.725, 20.65], [7.434, 5.968, 24.679], [3.869, 6.177, 17.793], [6.229, 5.999, 21.082], [2.226, 7.717, 22.722], [0.814, 9.467, 23.203], [8.729, 0.717, 24.307], [8.94, 0.903, 15.022], [3.382, 3.528, 18.606], [8.733, 6.046, 21.0], [10.206, 9.956, 15.882], [5.681, 0.494, 19.521], [2.317, 7.312, 15.448], [8.643, 4.901, 18.742], [6.966, 3.163, 12.347], [0.954, 9.433, 16.938], [8.993, 2.598, 20.363], [0.65, 0.863, 19.225], [6.066, 5.55, 15.642], [6.582, 5.092, 14.155], [4.545, 9.628, 20.008], [5.071, 6.105, 19.216], [8.83, 6.217, 17.748], [4.89, 4.109, 15.714], [4.187, 7.954, 19.71], [7.319, 2.831, 15.811], [6.553, 7.242, 18.941], [2.939, 9.956, 14.182], [5.5, 1.101, 14.698], [8.127, 1.649, 16.94], [8.806, 9.729, 20.181], [3.332, 10.462, 19.094], [5.299, 0.461, 16.247], [4.491, 8.706, 10.573], [10.384, 2.536, 19.316]]}, "structure_after_r2SCAN": {"cell_angstrom": [10.5, 10.5, 30.0], "elements": "Si O O O O O O O O O Si O Si O O Si Si Si O O O O Si O O O O O Si O O Si O O O Si Si O O O O O O O O Si O Si O O Si Si Si O Si Si Si Si O O Si O O Si O O O Si O O Si O O O Hf Hf Hf O O Hf Hf O O O O Hf O O O Hf O O Hf O O O Hf O O Hf Hf Hf O Hf O O O O Hf O Hf O O O Hf Hf O O O O Hf O Hf O Hf O O O O Hf O O O O O O O Hf O O O O Hf Hf O O O V O O O O O O O V O V Nb V O O O O O O Nb O O V O V", "tags": "1011111110001011000010010010010011111100010010001011111110001100110001112112111111112222111212121212212112212222211121222121221212221121112112221111111111111111111111111111", "positions_angstrom": [[7.314, 4.22, 11.174], [1.604, 3.578, 8.679], [9.171, 1.379, 9.871], [0.651, 2.809, 10.881], [7.778, 5.6, 11.897], [8.021, 9.67, 9.843], [8.942, 10.385, 12.348], [6.18, 4.516, 10.043], [4.548, 0.764, 10.829], [5.848, 6.997, 9.042], [1.526, 3.075, 7.146], [8.261, 9.441, 5.415], [9.597, 2.51, 10.954], [1.726, 1.472, 7.08], [10.386, 6.397, 11.528], [1.376, 6.612, 10.952], [8.939, 3.014, 6.061], [4.393, 4.19, 7.088], [9.164, 0.213, 7.538], [5.529, 4.785, 6.029], [2.353, 1.281, 12.413], [5.599, 0.946, 6.243], [9.341, 0.075, 5.92], [9.506, 2.262, 12.603], [7.541, 5.536, 7.599], [2.897, 3.779, 6.482], [4.31, 9.33, 16.129], [0.413, 10.182, 5.658], [8.28, 0.438, 8.858], [2.405, 7.421, 11.931], [4.138, 5.215, 8.321], [7.196, 8.347, 6.047], [1.909, 5.132, 10.731], [8.5, 8.075, 11.825], [-0.006, 9.394, 10.402], [9.533, 0.886, 13.428], [1.292, 9.1, 9.471], [4.375, 2.726, 12.821], [1.435, 9.415, 7.898], [3.192, 10.084, 6.01], [8.231, 4.339, 5.358], [1.246, 7.387, 18.596], [5.116, 2.912, 7.784], [6.744, 0.899, 8.573], [8.543, 6.698, 9.641], [7.1, 5.345, 6.039], [7.702, 2.66, 7.084], [7.386, 6.855, 8.543], [2.443, 10.074, 10.043], [7.171, 6.848, 5.359], [1.844, 3.633, 10.228], [5.098, 5.647, 9.574], [2.12, 0.7, 13.893], [8.701, 3.755, 10.474], [4.056, 10.058, 9.838], [8.816, 6.628, 11.239], [9.016, 9.398, 11.086], [1.708, 10.411, 6.642], [7.702, 8.119, 7.576], [9.097, 1.572, 5.269], [3.671, 1.877, 11.656], [4.734, 7.794, 12.962], [4.488, 10.1, 8.239], [6.295, 1.896, 7.382], [1.456, 7.483, 9.578], [0.489, 0.332, 14.031], [5.653, 8.899, 6.065], [4.717, 10.113, 6.63], [10.487, 3.394, 6.572], [3.24, 2.922, 10.518], [4.022, 7.531, 11.569], [4.355, 6.091, 10.916], [4.45, 5.695, 24.485], [3.44, 2.032, 20.483], [3.676, 8.166, 14.582], [5.889, 9.198, 22.958], [2.185, 3.828, 20.299], [7.334, 5.751, 16.417], [4.588, 1.567, 17.094], [7.272, 0.437, 20.293], [10.328, 9.057, 18.658], [6.709, -0.128, 16.532], [6.234, 2.282, 20.805], [7.178, 1.641, 18.43], [2.008, 5.697, 24.433], [0.638, 2.197, 22.953], [9.701, 9.197, 24.484], [4.774, 0.448, 22.667], [3.448, 5.462, 20.262], [4.932, 2.236, 19.065], [9.126, 10.101, 17.197], [10.023, 7.447, 22.67], [3.151, 3.088, 16.373], [4.775, 7.446, 22.671], [1.8, 4.412, 16.185], [10.024, 3.948, 22.669], [5.956, 2.893, 13.91], [2.008, 2.198, 24.426], [9.604, 2.206, 17.513], [8.555, 3.946, 24.062], [5.892, 2.197, 22.963], [7.503, 4.185, 20.345], [9.701, 5.696, 24.484], [2.135, 7.196, 20.383], [9.46, 8.48, 14.99], [4.774, 3.946, 22.67], [2.05, 0.445, 22.471], [2.472, 1.676, 15.131], [0.64, 5.698, 22.958], [2.009, 9.201, 24.431], [3.302, 3.945, 24.059], [7.259, 2.2, 24.44], [7.302, 3.942, 22.478], [5.096, 6.824, 15.399], [1.715, 6.243, 16.822], [7.585, 7.444, 20.302], [7.302, 0.452, 22.478], [0.913, 2.172, 20.861], [7.301, 7.447, 22.477], [4.449, 9.196, 24.482], [3.302, 0.445, 24.056], [1.04, 5.617, 20.851], [5.889, 5.696, 22.96], [3.509, 9.469, 21.164], [3.303, 7.445, 24.06], [7.259, 9.2, 24.431], [6.173, 9.083, 20.821], [2.052, 3.948, 22.472], [0.932, 9.062, 20.611], [8.554, 7.446, 24.06], [9.703, 2.196, 24.482], [10.023, 0.446, 22.666], [5.846, 4.104, 18.886], [0.666, 3.683, 18.935], [4.45, 2.194, 24.485], [8.958, 7.394, 18.554], [10.143, 5.917, 16.704], [2.057, 0.462, 20.408], [7.259, 5.698, 24.433], [3.708, 5.934, 17.561], [6.062, 5.736, 20.839], [2.052, 7.446, 22.476], [0.639, 9.197, 22.957], [8.555, 0.446, 24.061], [8.864, 0.759, 14.905], [3.258, 3.324, 18.408], [8.559, 5.788, 20.759], [10.092, 9.74, 15.689], [5.498, 0.237, 19.3], [2.19, 7.098, 15.201], [8.531, 4.63, 18.508], [6.937, 3.064, 12.222], [0.817, 9.15, 16.738], [8.842, 2.343, 20.16], [0.486, 0.595, 19.006], [5.904, 5.411, 15.461], [6.409, 4.977, 13.957], [4.374, 9.365, 19.755], [4.918, 5.838, 18.975], [8.704, 5.956, 17.521], [4.808, 3.934, 15.573], [4.027, 7.694, 19.447], [7.219, 2.636, 15.658], [6.386, 6.985, 18.702], [2.798, 9.775, 13.961], [5.392, 0.922, 14.471], [7.992, 1.402, 16.753], [8.627, 9.46, 19.944], [3.154, 10.19, 18.84], [5.167, 0.279, 16.016], [4.47, 8.654, 10.501], [10.238, 2.271, 19.12]]}, "run_times": ["melt and quench of 2 cells with the learned potential PET-MAD, 64 runs (172 atoms): 3,737 to 7,446 s each on 4 vCPUs (AMD EPYC, Intel Xeon).", "r²SCAN relaxation, 128 runs (172 atoms): 113 to 1,363 s each on 16 vCPUs (AMD EPYC, Intel Xeon).", "HSE06 single point, 4 runs (172 atoms): 660 to 1,230 s each on 16 vCPUs (AMD EPYC, Intel Xeon)."]}